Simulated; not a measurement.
{"material": "amorphous Si₁O₀.₈N₀.₈ on 4H-SiC", "family": "amorphous insulators on GaN and silicon carbide", "design": {"channel": "4H-SiC", "host": "Si", "guest": null, "share": 0.4, "nitrogen": 0.5}, "what": "one periodic stack of amorphous Si₁O₀.₈N₀.₈ and 4H-SiC(0001), with two interfaces", "formula": "C120H24N42O41Si166", "method": "Quenched from the melt with the learned potential PET-MAD, and partly relaxed in r²SCAN with the channel's inner planes held. The barriers use this stack's line-up, HSE06 edges for the channel, and dielectric-dependent PBE0 edges for the vibrating glass. The channel is two mirrored halves, whose backs are capped with hydrogen and face each other across a gap.", "check_against_measurements": {"summary": "Barriers for holes were compared with 18 photoemission values from three groups, mostly of simple oxides on GaN. A change of insulator within one group's values was 0.63 eV off, against 1.03 eV for predicting no change, but among the metal oxides alone it was hardly better than predicting no change. Barriers for electrons failed the same check (1.6 eV off, no better than no change), and oxynitrides, the interface's own dipole and the other properties are unchecked.", "properties": {"barrier for holes": {"bar": "missed, with an error in a change of 0.63 eV, where 0.5 was allowed and predicting no change gives 1.03", "least_change_taken_as_resolved": "0.65 eV"}}, "failed": {"barrier for electrons": "an error in a change of 1.63 eV, against a bar of 0.50 and 1.60 for predicting no change"}}, "known_limit": "Against 12 measured cases on GaN and SiC, ten of this method's conduction edges were within about 0.8 eV, as often high as low. MgO's was about 3 eV too low, and that of an oxide of Al and Ti 1.5 eV too high. So a change in the barrier for electrons between insulators was no better than predicting none.", "caveats": ["By our own rule, a cell is partly crystallised if its cations' strongest Bragg peak is over half a perfect crystal's. Glassy ones have 0.15 to 0.4 of it, and some lie between.", "The hybrid's gaps of these glasses can miss those of real films by about 2 eV either way. Silica's is 9.9 eV against a measured 8.9 (Afanas'ev and Stesmans, 2000), and MgO's barriers on GaN are 2.3 eV for holes and 0.1 for electrons, against a measured 1.2 and 2.8 (Supardan and colleagues, 2019)."], "against_photoemission": "This very pair wasn't compared. In the check's SiO₂ on 4H-SiC, the insulator's conduction edge over the channel's valence edge is 0.13 eV above one group's measured value, and the barrier for holes is 0.88 eV above one group's measured value. Nitrogen moves the valence edge, and this design may miss by another amount.", "quench_ps": 13.8, "partly_crystallised": false, "strongest_bragg_peak_of_the_cations": 0.218, "barriers_ev": {"electrons": 2.659, "holes": 0.631}, "r2scan_gap_at_one_k_point_ev": 0.862, "largest_force_left_ev_angstrom": 0.124, "structure_from_learned_potential": {"lattice_angstrom": [[9.228, 5.328, 0.0], [-9.228, 5.328, 0.0], [0.0, 0.0, 46.165]], "sites_fractional": [["Si", 0.0091, 0.5042, 0.5919], ["Si", 0.1622, 0.8339, 0.5924], ["Si", 0.0075, 0.0068, 0.5927], ["Si", 0.1727, 0.3369, 0.5918], ["Si", 0.3362, 0.6757, 0.5954], ["Si", 0.3357, 0.1697, 0.593], ["Si", 0.5048, 0.4963, 0.5943], ["Si", 0.6674, 0.8271, 0.5943], ["Si", 0.5177, 0.0056, 0.5934], ["Si", 0.6682, 0.3318, 0.593], ["Si", 0.8398, 0.6718, 0.5953], ["Si", 0.844, 0.1765, 0.5931], ["C", 0.1716, 0.6715, 0.5791], ["C", 0.3411, 0.0014, 0.5826], ["C", 0.1719, 0.17, 0.5782], ["C", 0.3405, 0.5072, 0.5817], ["C", 0.5059, 0.8349, 0.5806], ["C", 0.503, 0.3327, 0.5792], ["C", 0.6707, 0.6649, 0.5805], ["C", 0.8344, 0.0009, 0.5822], ["C", 0.6751, 0.1709, 0.5791], ["C", 0.8378, 0.5026, 0.5817], ["C", 0.9997, 0.8374, 0.5791], ["C", 0.0071, 0.3374, 0.5781], ["Si", 0.1678, 0.6673, 0.5387], ["Si", 0.3351, 0.0003, 0.5397], ["Si", 0.1676, 0.1672, 0.5382], ["Si", 0.3349, 0.5019, 0.5397], ["Si", 0.5007, 0.8333, 0.5392], ["Si", 0.5002, 0.3334, 0.5387], ["Si", 0.6674, 0.6662, 0.5393], ["Si", 0.833, 0.9998, 0.5396], ["Si", 0.6678, 0.1671, 0.5385], ["Si", 0.8339, 0.5008, 0.5395], ["Si", 0.9992, 0.8336, 0.5387], ["Si", 0.0009, 0.3337, 0.5382], ["C", 0.1667, 0.5, 0.5256], ["C", 0.3333, 0.8333, 0.5256], ["C", 0.1667, 1.0, 0.5256], ["C", 0.3333, 0.3333, 0.5256], ["C", 0.5, 0.6667, 0.5256], ["C", 0.5, 0.1667, 0.5256], ["C", 0.6667, 0.5, 0.5256], ["C", 0.8333, 0.8333, 0.5256], ["C", 0.6667, 1.0, 0.5256], ["C", 0.8333, 0.3333, 0.5256], ["C", 0.0, 0.6667, 0.5256], ["C", 0.0, 0.1667, 0.5256], ["Si", 0.1667, 0.5, 0.4845], ["Si", 0.3333, 0.8333, 0.4845], ["Si", 0.1667, 1.0, 0.4845], ["Si", 0.3333, 0.3333, 0.4845], ["Si", 0.5, 0.6667, 0.4845], ["Si", 0.5, 0.1667, 0.4845], ["Si", 0.6667, 0.5, 0.4845], ["Si", 0.8333, 0.8333, 0.4845], ["Si", 0.6667, 1.0, 0.4845], ["Si", 0.8333, 0.3333, 0.4845], ["Si", 0.0, 0.6667, 0.4845], ["Si", 0.0, 0.1667, 0.4845], ["C", 0.1667, 0.6667, 0.4709], ["C", 0.3333, 0.0, 0.4709], ["C", 0.1667, 0.1667, 0.4709], ["C", 0.3333, 0.5, 0.4709], ["C", 0.5, 0.8333, 0.4709], ["C", 0.5, 0.3333, 0.4709], ["C", 0.6667, 0.6667, 0.4709], ["C", 0.8333, 0.0, 0.4709], ["C", 0.6667, 0.1667, 0.4709], ["C", 0.8333, 0.5, 0.4709], ["C", 0.0, 0.8333, 0.4709], ["C", 0.0, 0.3333, 0.4709], ["Si", 0.1667, 0.6667, 0.43], ["Si", 0.3333, 0.0, 0.43], ["Si", 0.1667, 0.1667, 0.43], ["Si", 0.3333, 0.5, 0.43], ["Si", 0.5, 0.8333, 0.43], ["Si", 0.5, 0.3333, 0.43], ["Si", 0.6667, 0.6667, 0.43], ["Si", 0.8333, 0.0, 0.43], ["Si", 0.6667, 0.1667, 0.43], ["Si", 0.8333, 0.5, 0.43], ["Si", 0.0, 0.8333, 0.43], ["Si", 0.0, 0.3333, 0.43], ["C", 1.0, 0.5, 0.4165], ["C", 0.1667, 0.8333, 0.4165], ["C", 0.0, 0.0, 0.4165], ["C", 0.1667, 0.3333, 0.4165], ["C", 0.3333, 0.6667, 0.4165], ["C", 0.3333, 0.1667, 0.4165], ["C", 0.5, 0.5, 0.4165], ["C", 0.6667, 0.8333, 0.4165], ["C", 0.5, 1.0, 0.4165], ["C", 0.6667, 0.3333, 0.4165], ["C", 0.8333, 0.6667, 0.4165], ["C", 0.8333, 0.1667, 0.4165], ["Si", 1.0, 0.5, 0.3755], ["Si", 0.1667, 0.8333, 0.3755], ["Si", 0.0, 0.0, 0.3755], ["Si", 0.1667, 0.3333, 0.3755], ["Si", 0.3333, 0.6667, 0.3755], ["Si", 0.3333, 0.1667, 0.3755], ["Si", 0.5, 0.5, 0.3755], ["Si", 0.6667, 0.8333, 0.3755], ["Si", 0.5, 1.0, 0.3755], ["Si", 0.6667, 0.3333, 0.3755], ["Si", 0.8333, 0.6667, 0.3755], ["Si", 0.8333, 0.1667, 0.3755], ["C", 0.1667, 0.6667, 0.3618], ["C", 0.3333, 0.0, 0.3618], ["C", 0.1667, 0.1667, 0.3618], ["C", 0.3333, 0.5, 0.3618], ["C", 0.5, 0.8333, 0.3618], ["C", 0.5, 0.3333, 0.3618], ["C", 0.6667, 0.6667, 0.3618], ["C", 0.8333, 0.0, 0.3618], ["C", 0.6667, 0.1667, 0.3618], ["C", 0.8333, 0.5, 0.3618], ["C", 0.0, 0.8333, 0.3618], ["C", 0.0, 0.3333, 0.3618], ["H", 0.1667, 0.6667, 0.3386], ["H", 0.3333, 0.0, 0.3386], ["H", 0.1667, 0.1667, 0.3386], ["H", 0.3333, 0.5, 0.3386], ["H", 0.5, 0.8333, 0.3386], ["H", 0.5, 0.3333, 0.3386], ["H", 0.6667, 0.6667, 0.3386], ["H", 0.8333, 0.0, 0.3386], ["H", 0.6667, 0.1667, 0.3386], ["H", 0.8333, 0.5, 0.3386], ["H", 0.0, 0.8333, 0.3386], ["H", 0.0, 0.3333, 0.3386], ["Si", 0.0004, 0.5064, 0.0011], ["Si", 0.1677, 0.8388, 0.0021], ["Si", 0.9948, 0.0046, 0.0008], ["Si", 0.1686, 0.3409, 0.9989], ["Si", 0.3328, 0.6705, 0.0017], ["Si", 0.3285, 0.1658, 0.0], ["Si", 0.493, 0.5035, 1.0], ["Si", 0.6648, 0.8356, 0.0018], ["Si", 0.5013, 0.9987, 0.9994], ["Si", 0.6579, 0.3315, 0.9961], ["Si", 0.8349, 0.67, 0.9999], ["Si", 0.8367, 0.1774, 0.9974], ["C", 0.1669, 0.6717, 0.0146], ["C", 0.3363, 0.0041, 0.0134], ["C", 0.1642, 0.1698, 0.013], ["C", 0.3305, 0.5032, 0.0146], ["C", 0.4993, 0.8353, 0.0154], ["C", 0.4955, 0.3348, 0.0119], ["C", 0.6664, 0.6673, 0.0127], ["C", 0.8315, 0.0055, 0.0129], ["C", 0.6653, 0.1698, 0.0114], ["C", 0.8277, 0.4986, 0.0123], ["C", 0.9985, 0.8386, 0.0143], ["C", 0.0027, 0.34, 0.0132], ["Si", 0.1668, 0.6673, 0.0552], ["Si", 0.3344, 0.0009, 0.0547], ["Si", 0.1661, 0.1673, 0.0545], ["Si", 0.3324, 0.5002, 0.055], ["Si", 0.4999, 0.8339, 0.0554], ["Si", 0.4995, 0.3334, 0.0539], ["Si", 0.6667, 0.6663, 0.0544], ["Si", 0.8334, 0.0015, 0.0544], ["Si", 0.6667, 0.1678, 0.0534], ["Si", 0.8313, 0.4986, 0.054], ["Si", 0.9994, 0.8343, 0.055], ["Si", 0.0007, 0.3346, 0.0542], ["C", 0.1667, 0.5, 0.0681], ["C", 0.3333, 0.8333, 0.0681], ["C", 0.1667, 1.0, 0.0681], ["C", 0.3333, 0.3333, 0.0681], ["C", 0.5, 0.6667, 0.0681], ["C", 0.5, 0.1667, 0.0681], ["C", 0.6667, 0.5, 0.0681], ["C", 0.8333, 0.8333, 0.0681], ["C", 0.6667, 1.0, 0.0681], ["C", 0.8333, 0.3333, 0.0681], ["C", 0.0, 0.6667, 0.0681], ["C", 0.0, 0.1667, 0.0681], ["Si", 0.1667, 0.5, 0.1091], ["Si", 0.3333, 0.8333, 0.1091], ["Si", 0.1667, 1.0, 0.1091], ["Si", 0.3333, 0.3333, 0.1091], ["Si", 0.5, 0.6667, 0.1091], ["Si", 0.5, 0.1667, 0.1091], ["Si", 0.6667, 0.5, 0.1091], ["Si", 0.8333, 0.8333, 0.1091], ["Si", 0.6667, 1.0, 0.1091], ["Si", 0.8333, 0.3333, 0.1091], ["Si", 0.0, 0.6667, 0.1091], ["Si", 0.0, 0.1667, 0.1091], ["C", 0.1667, 0.6667, 0.1227], ["C", 0.3333, 0.0, 0.1227], ["C", 0.1667, 0.1667, 0.1227], ["C", 0.3333, 0.5, 0.1227], ["C", 0.5, 0.8333, 0.1227], ["C", 0.5, 0.3333, 0.1227], ["C", 0.6667, 0.6667, 0.1227], ["C", 0.8333, 0.0, 0.1227], ["C", 0.6667, 0.1667, 0.1227], ["C", 0.8333, 0.5, 0.1227], ["C", 0.0, 0.8333, 0.1227], ["C", 0.0, 0.3333, 0.1227], ["Si", 0.1667, 0.6667, 0.1636], ["Si", 0.3333, 0.0, 0.1636], ["Si", 0.1667, 0.1667, 0.1636], ["Si", 0.3333, 0.5, 0.1636], ["Si", 0.5, 0.8333, 0.1636], ["Si", 0.5, 0.3333, 0.1636], ["Si", 0.6667, 0.6667, 0.1636], ["Si", 0.8333, 0.0, 0.1636], ["Si", 0.6667, 0.1667, 0.1636], ["Si", 0.8333, 0.5, 0.1636], ["Si", 0.0, 0.8333, 0.1636], ["Si", 0.0, 0.3333, 0.1636], ["C", 1.0, 0.5, 0.1771], ["C", 0.1667, 0.8333, 0.1771], ["C", 0.0, 0.0, 0.1771], ["C", 0.1667, 0.3333, 0.1771], ["C", 0.3333, 0.6667, 0.1771], ["C", 0.3333, 0.1667, 0.1771], ["C", 0.5, 0.5, 0.1771], ["C", 0.6667, 0.8333, 0.1771], ["C", 0.5, 1.0, 0.1771], ["C", 0.6667, 0.3333, 0.1771], ["C", 0.8333, 0.6667, 0.1771], ["C", 0.8333, 0.1667, 0.1771], ["Si", 1.0, 0.5, 0.2182], ["Si", 0.1667, 0.8333, 0.2182], ["Si", 0.0, 0.0, 0.2182], ["Si", 0.1667, 0.3333, 0.2182], ["Si", 0.3333, 0.6667, 0.2182], ["Si", 0.3333, 0.1667, 0.2182], ["Si", 0.5, 0.5, 0.2182], ["Si", 0.6667, 0.8333, 0.2182], ["Si", 0.5, 1.0, 0.2182], ["Si", 0.6667, 0.3333, 0.2182], ["Si", 0.8333, 0.6667, 0.2182], ["Si", 0.8333, 0.1667, 0.2182], ["C", 0.1667, 0.6667, 0.2318], ["C", 0.3333, 0.0, 0.2318], ["C", 0.1667, 0.1667, 0.2318], ["C", 0.3333, 0.5, 0.2318], ["C", 0.5, 0.8333, 0.2318], ["C", 0.5, 0.3333, 0.2318], ["C", 0.6667, 0.6667, 0.2318], ["C", 0.8333, 0.0, 0.2318], ["C", 0.6667, 0.1667, 0.2318], ["C", 0.8333, 0.5, 0.2318], ["C", 0.0, 0.8333, 0.2318], ["C", 0.0, 0.3333, 0.2318], ["H", 0.1667, 0.6667, 0.255], ["H", 0.3333, 0.0, 0.255], ["H", 0.1667, 0.1667, 0.255], ["H", 0.3333, 0.5, 0.255], ["H", 0.5, 0.8333, 0.255], ["H", 0.5, 0.3333, 0.255], ["H", 0.6667, 0.6667, 0.255], ["H", 0.8333, 0.0, 0.255], ["H", 0.6667, 0.1667, 0.255], ["H", 0.8333, 0.5, 0.255], ["H", 0.0, 0.8333, 0.255], ["H", 0.0, 0.3333, 0.255], ["Si", 0.9274, 0.3259, 0.7062], ["O", 0.9365, 0.4435, 0.7303], ["Si", 0.1586, 0.9937, 0.9515], ["N", 0.7649, 0.4649, 0.7791], ["O", 0.9745, 0.8818, 0.676], ["Si", 0.4835, 0.8624, 0.6507], ["N", 0.5498, 0.908, 0.7463], ["Si", 0.1021, 0.338, 0.892], ["N", 0.7267, 0.4781, 0.7127], ["O", 0.4986, 0.9682, 0.9639], ["O", 0.8083, 0.4816, 0.9253], ["Si", 0.9368, 0.829, 0.7427], ["N", 0.3484, 0.847, 0.7938], ["O", 0.0077, 0.007, 0.9621], ["N", 0.0785, 0.142, 0.7866], ["Si", 0.3822, 0.7714, 0.7605], ["O", 0.3626, 0.3977, 0.8036], ["N", 0.3396, 0.717, 0.6324], ["N", 0.5299, 0.4847, 0.6318], ["O", 0.8762, 0.3554, 0.8175], ["N", 0.0533, 0.6877, 0.9157], ["N", 0.4889, 0.2444, 0.6798], ["Si", 0.2608, 0.2372, 0.7882], ["O", 0.1356, 0.5989, 0.8246], ["Si", 0.5004, 0.8214, 0.9534], ["N", 0.6249, 0.3426, 0.8348], ["N", 0.6683, 0.25, 0.7369], ["N", 0.3695, 0.9264, 0.6601], ["Si", 0.3606, 0.4682, 0.7389], ["N", 0.1531, 0.1766, 0.6795], ["Si", 0.6428, 0.2978, 0.7017], ["Si", 0.4737, 0.8666, 0.7113], ["Si", 0.9453, 0.5117, 0.9054], ["O", 0.6443, 0.8157, 0.8674], ["O", 0.0355, 0.0325, 0.6277], ["O", 0.2946, 0.4603, 0.7066], ["Si", 0.6472, 0.8936, 0.8977], ["O", 0.4658, 0.5047, 0.9653], ["N", 0.0515, 0.381, 0.6782], ["Si", 0.4072, 0.4049, 0.8869], ["O", 0.3504, 0.6865, 0.966], ["N", 0.2728, 0.413, 0.9062], ["O", 0.4678, 0.5512, 0.8679], ["O", 0.0304, 0.7509, 0.733], ["Si", 0.7213, 0.2132, 0.6475], ["Si", 0.4524, 0.5673, 0.7952], ["O", 0.8706, 0.6601, 0.8229], ["N", 0.3296, 0.1926, 0.6303], ["O", 0.6389, 0.7846, 0.6305], ["O", 0.647, 0.831, 0.9667], ["O", 0.8652, 0.6813, 0.9644], ["O", 0.6418, 0.6346, 0.6792], ["N", 0.1206, 0.8095, 0.6279], ["O", 0.0352, 0.5026, 0.6271], ["N", 0.3781, 0.7867, 0.8581], ["Si", 0.9627, 0.0173, 0.9228], ["O", 0.5135, 0.7914, 0.9196], ["O", 0.6247, 0.3174, 0.9608], ["N", 0.0883, 0.7029, 0.6768], ["N", 0.0251, 0.0049, 0.7317], ["Si", 0.4331, 0.952, 0.8738], ["N", 0.4794, 0.3898, 0.9198], ["O", 0.6035, 0.1536, 0.795], ["Si", 0.1457, 0.3167, 0.6971], ["O", 0.797, 0.9189, 0.9129], ["Si", 0.7865, 0.4284, 0.744], ["Si", 0.8951, 0.657, 0.8567], ["Si", 0.3448, 0.4086, 0.94], ["O", 0.2991, 0.1387, 0.9638], ["O", 0.0196, 0.4127, 0.9155], ["Si", 0.0923, 0.0131, 0.6977], ["O", 0.0168, 0.5428, 0.966], ["Si", 0.1609, 0.7879, 0.7105], ["N", 0.3752, 0.6018, 0.7644], ["N", 0.0763, 0.3585, 0.8585], ["N", 0.6379, 0.2952, 0.6301], ["N", 0.1784, 0.3483, 0.9608], ["O", 0.5303, 0.534, 0.7321], ["N", 0.8624, 0.2188, 0.6301], ["N", 0.9153, 0.5021, 0.8668], ["O", 0.6245, 0.6144, 0.7941], ["N", 0.0927, 0.9677, 0.9167], ["O", 0.0337, 0.8082, 0.8669], ["Si", 0.3887, 0.0535, 0.6852], ["N", 0.8324, 0.6841, 0.6337], ["Si", 0.6703, 0.6003, 0.712], ["Si", 0.4398, 0.2137, 0.8395], ["N", 0.2768, 0.2922, 0.7503], ["Si", 0.1258, 0.849, 0.8973], ["Si", 0.0081, 0.2835, 0.9436], ["O", 0.5933, 0.0079, 0.8887], ["Si", 0.4966, 0.3138, 0.6452], ["N", 0.0164, 0.2472, 0.7243], ["Si", 0.5482, 0.0747, 0.742], ["Si", 0.7174, 0.3235, 0.806], ["Si", 0.029, 0.3605, 0.6426], ["Si", 0.7027, 0.4028, 0.8683], ["N", 0.4329, 0.6682, 0.8202], ["O", 0.7372, 0.5771, 0.8723], ["N", 0.6239, 0.2829, 0.8938], ["N", 0.227, 0.9743, 0.7015], ["Si", 0.3085, 0.7265, 0.8232], ["N", 0.0127, 0.1858, 0.9139], ["O", 0.7868, 0.7541, 0.7248], ["Si", 0.0111, 0.4455, 0.8406], ["N", 0.2964, 0.7593, 0.7248], ["O", 0.3007, 0.9296, 0.8954], ["Si", 0.991, 0.7675, 0.6548], ["Si", 0.4156, 0.0431, 0.7926], ["Si", 0.0808, 0.169, 0.7508], ["Si", 0.6263, 0.3604, 0.9257], ["O", 0.4022, 0.053, 0.7578], ["O", 0.4367, 0.0618, 0.8488], ["Si", 0.6627, 0.6501, 0.6453], ["O", 0.533, 0.8238, 0.6817], ["N", 0.1536, 0.8434, 0.9647], ["Si", 0.4838, 0.6993, 0.8551], ["N", 0.8586, 0.1974, 0.9619], ["N", 0.5103, 0.0394, 0.7059], ["N", 0.7664, 0.2664, 0.6826], ["O", 0.3705, 0.2748, 0.8633], ["O", 0.5911, 0.0145, 0.63], ["Si", 0.7824, 0.628, 0.7926], ["Si", 0.0107, 0.6806, 0.9518], ["Si", 0.1692, 0.1794, 0.6428], ["N", 0.349, 0.1494, 0.8067], ["O", 0.8904, 0.7757, 0.7755], ["N", 0.1575, 0.3243, 0.6291], ["Si", 0.2209, 0.7676, 0.65]]}, "structure_after_r2scan": {"lattice_angstrom": [[9.228, 5.328, 0.0], [-9.228, 5.328, 0.0], [0.0, 0.0, 46.165]], "sites_fractional": [["Si", 0.0073, 0.5006, 0.5922], ["Si", 0.1596, 0.83, 0.5926], ["Si", 0.0052, 0.0028, 0.5927], ["Si", 0.1698, 0.3327, 0.5922], ["Si", 0.3338, 0.6717, 0.5953], ["Si", 0.3332, 0.1659, 0.5932], ["Si", 0.5024, 0.4923, 0.5945], ["Si", 0.6653, 0.8231, 0.5946], ["Si", 0.5147, 0.0013, 0.5937], ["Si", 0.6656, 0.3276, 0.5933], ["Si", 0.8375, 0.6678, 0.5954], ["Si", 0.841, 0.1723, 0.5933], ["C", 0.1693, 0.6681, 0.5791], ["C", 0.3387, 0.998, 0.5825], ["C", 0.1696, 0.1666, 0.5782], ["C", 0.338, 0.503, 0.5818], ["C", 0.5042, 0.8315, 0.5806], ["C", 0.5009, 0.3292, 0.5792], ["C", 0.6685, 0.6614, 0.5805], ["C", 0.8326, 0.9973, 0.5822], ["C", 0.6723, 0.1668, 0.5792], ["C", 0.8358, 0.4989, 0.5818], ["C", 0.9977, 0.8341, 0.579], ["C", 0.0049, 0.334, 0.5782], ["Si", 0.1675, 0.6668, 0.5388], ["Si", 0.3349, 0.9998, 0.5398], ["Si", 0.1674, 0.1669, 0.5384], ["Si", 0.3345, 0.5012, 0.5398], ["Si", 0.5006, 0.8329, 0.5393], ["Si", 0.5, 0.3329, 0.5388], ["Si", 0.6672, 0.6658, 0.5395], ["Si", 0.8327, 0.9992, 0.5398], ["Si", 0.6675, 0.1666, 0.5387], ["Si", 0.8336, 0.5002, 0.5397], ["Si", 0.9988, 0.8332, 0.5388], ["Si", 0.0008, 0.3334, 0.5383], ["C", 0.1667, 0.5, 0.5256], ["C", 0.3333, 0.8333, 0.5256], ["C", 0.1667, 1.0, 0.5256], ["C", 0.3333, 0.3333, 0.5256], ["C", 0.5, 0.6667, 0.5256], ["C", 0.5, 0.1667, 0.5256], ["C", 0.6667, 0.5, 0.5256], ["C", 0.8333, 0.8333, 0.5256], ["C", 0.6667, 1.0, 0.5256], ["C", 0.8333, 0.3333, 0.5256], ["C", 0.0, 0.6667, 0.5256], ["C", 0.0, 0.1667, 0.5256], ["Si", 0.1667, 0.5, 0.4845], ["Si", 0.3333, 0.8333, 0.4845], ["Si", 0.1667, 1.0, 0.4845], ["Si", 0.3333, 0.3333, 0.4845], ["Si", 0.5, 0.6667, 0.4845], ["Si", 0.5, 0.1667, 0.4845], ["Si", 0.6667, 0.5, 0.4845], ["Si", 0.8333, 0.8333, 0.4845], ["Si", 0.6667, 1.0, 0.4845], ["Si", 0.8333, 0.3333, 0.4845], ["Si", 0.0, 0.6667, 0.4845], ["Si", 0.0, 0.1667, 0.4845], ["C", 0.1667, 0.6667, 0.4709], ["C", 0.3333, 0.0, 0.4709], ["C", 0.1667, 0.1667, 0.4709], ["C", 0.3333, 0.5, 0.4709], ["C", 0.5, 0.8333, 0.4709], ["C", 0.5, 0.3333, 0.4709], ["C", 0.6667, 0.6667, 0.4709], ["C", 0.8333, 0.0, 0.4709], ["C", 0.6667, 0.1667, 0.4709], ["C", 0.8333, 0.5, 0.4709], ["C", 0.0, 0.8333, 0.4709], ["C", 0.0, 0.3333, 0.4709], ["Si", 0.1667, 0.6667, 0.43], ["Si", 0.3333, 0.0, 0.43], ["Si", 0.1667, 0.1667, 0.43], ["Si", 0.3333, 0.5, 0.43], ["Si", 0.5, 0.8333, 0.43], ["Si", 0.5, 0.3333, 0.43], ["Si", 0.6667, 0.6667, 0.43], ["Si", 0.8333, 0.0, 0.43], ["Si", 0.6667, 0.1667, 0.43], ["Si", 0.8333, 0.5, 0.43], ["Si", 0.0, 0.8333, 0.43], ["Si", 0.0, 0.3333, 0.43], ["C", 1.0, 0.5, 0.4165], ["C", 0.1667, 0.8333, 0.4165], ["C", 0.0, 0.0, 0.4165], ["C", 0.1667, 0.3333, 0.4165], ["C", 0.3333, 0.6667, 0.4165], ["C", 0.3333, 0.1667, 0.4165], ["C", 0.5, 0.5, 0.4165], ["C", 0.6667, 0.8333, 0.4165], ["C", 0.5, 1.0, 0.4165], ["C", 0.6667, 0.3333, 0.4165], ["C", 0.8333, 0.6667, 0.4165], ["C", 0.8333, 0.1667, 0.4165], ["Si", 1.0, 0.5, 0.3755], ["Si", 0.1667, 0.8333, 0.3755], ["Si", 0.0, 0.0, 0.3755], ["Si", 0.1667, 0.3333, 0.3755], ["Si", 0.3333, 0.6667, 0.3755], ["Si", 0.3333, 0.1667, 0.3755], ["Si", 0.5, 0.5, 0.3755], ["Si", 0.6667, 0.8333, 0.3755], ["Si", 0.5, 1.0, 0.3755], ["Si", 0.6667, 0.3333, 0.3755], ["Si", 0.8333, 0.6667, 0.3755], ["Si", 0.8333, 0.1667, 0.3755], ["C", 0.1667, 0.6667, 0.3618], ["C", 0.3333, 0.0, 0.3618], ["C", 0.1667, 0.1667, 0.3618], ["C", 0.3333, 0.5, 0.3618], ["C", 0.5, 0.8333, 0.3618], ["C", 0.5, 0.3333, 0.3618], ["C", 0.6667, 0.6667, 0.3618], ["C", 0.8333, 0.0, 0.3618], ["C", 0.6667, 0.1667, 0.3618], ["C", 0.8333, 0.5, 0.3618], ["C", 0.0, 0.8333, 0.3618], ["C", 0.0, 0.3333, 0.3618], ["H", 0.1667, 0.6667, 0.3386], ["H", 0.3333, 0.0, 0.3386], ["H", 0.1667, 0.1667, 0.3386], ["H", 0.3333, 0.5, 0.3386], ["H", 0.5, 0.8333, 0.3386], ["H", 0.5, 0.3333, 0.3386], ["H", 0.6667, 0.6667, 0.3386], ["H", 0.8333, 0.0, 0.3386], ["H", 0.6667, 0.1667, 0.3386], ["H", 0.8333, 0.5, 0.3386], ["H", 0.0, 0.8333, 0.3386], ["H", 0.0, 0.3333, 0.3386], ["Si", 0.999, 0.5041, 0.0013], ["Si", 0.1658, 0.836, 0.0019], ["Si", 0.9933, 0.002, 0.0008], ["Si", 0.1671, 0.3388, 0.999], ["Si", 0.3314, 0.6683, 0.0019], ["Si", 0.3266, 0.1633, 0.9999], ["Si", 0.4915, 0.501, 0.0001], ["Si", 0.6632, 0.8337, 0.0018], ["Si", 0.4998, 0.9969, 0.9995], ["Si", 0.6563, 0.3291, 0.9964], ["Si", 0.8333, 0.6675, 0.0], ["Si", 0.8355, 0.175, 0.9977], ["C", 0.1656, 0.6697, 0.0147], ["C", 0.3347, 0.0018, 0.0134], ["C", 0.1627, 0.1678, 0.0131], ["C", 0.3295, 0.5014, 0.0148], ["C", 0.498, 0.8337, 0.0156], ["C", 0.4938, 0.3326, 0.0121], ["C", 0.665, 0.6655, 0.0127], ["C", 0.83, 0.0029, 0.0131], ["C", 0.6639, 0.1677, 0.0117], ["C", 0.8262, 0.4963, 0.0126], ["C", 0.9971, 0.8364, 0.0144], ["C", 0.0013, 0.3383, 0.0135], ["Si", 0.1668, 0.6671, 0.0551], ["Si", 0.3342, 0.0005, 0.0545], ["Si", 0.1659, 0.1671, 0.0543], ["Si", 0.3321, 0.4999, 0.0549], ["Si", 0.4997, 0.8336, 0.0553], ["Si", 0.499, 0.3329, 0.0538], ["Si", 0.6665, 0.666, 0.0542], ["Si", 0.8331, 0.0009, 0.0543], ["Si", 0.6664, 0.1672, 0.0534], ["Si", 0.831, 0.4982, 0.0539], ["Si", 0.9992, 0.834, 0.0549], ["Si", 0.0006, 0.3345, 0.0542], ["C", 0.1667, 0.5, 0.0681], ["C", 0.3333, 0.8333, 0.0681], ["C", 0.1667, 1.0, 0.0681], ["C", 0.3333, 0.3333, 0.0681], ["C", 0.5, 0.6667, 0.0681], ["C", 0.5, 0.1667, 0.0681], ["C", 0.6667, 0.5, 0.0681], ["C", 0.8333, 0.8333, 0.0681], ["C", 0.6667, 1.0, 0.0681], ["C", 0.8333, 0.3333, 0.0681], ["C", 0.0, 0.6667, 0.0681], ["C", 0.0, 0.1667, 0.0681], ["Si", 0.1667, 0.5, 0.1091], ["Si", 0.3333, 0.8333, 0.1091], ["Si", 0.1667, 1.0, 0.1091], ["Si", 0.3333, 0.3333, 0.1091], ["Si", 0.5, 0.6667, 0.1091], ["Si", 0.5, 0.1667, 0.1091], ["Si", 0.6667, 0.5, 0.1091], ["Si", 0.8333, 0.8333, 0.1091], ["Si", 0.6667, 1.0, 0.1091], ["Si", 0.8333, 0.3333, 0.1091], ["Si", 0.0, 0.6667, 0.1091], ["Si", 0.0, 0.1667, 0.1091], ["C", 0.1667, 0.6667, 0.1227], ["C", 0.3333, 0.0, 0.1227], ["C", 0.1667, 0.1667, 0.1227], ["C", 0.3333, 0.5, 0.1227], ["C", 0.5, 0.8333, 0.1227], ["C", 0.5, 0.3333, 0.1227], ["C", 0.6667, 0.6667, 0.1227], ["C", 0.8333, 0.0, 0.1227], ["C", 0.6667, 0.1667, 0.1227], ["C", 0.8333, 0.5, 0.1227], ["C", 0.0, 0.8333, 0.1227], ["C", 0.0, 0.3333, 0.1227], ["Si", 0.1667, 0.6667, 0.1636], ["Si", 0.3333, 0.0, 0.1636], ["Si", 0.1667, 0.1667, 0.1636], ["Si", 0.3333, 0.5, 0.1636], ["Si", 0.5, 0.8333, 0.1636], ["Si", 0.5, 0.3333, 0.1636], ["Si", 0.6667, 0.6667, 0.1636], ["Si", 0.8333, 0.0, 0.1636], ["Si", 0.6667, 0.1667, 0.1636], ["Si", 0.8333, 0.5, 0.1636], ["Si", 0.0, 0.8333, 0.1636], ["Si", 0.0, 0.3333, 0.1636], ["C", 1.0, 0.5, 0.1771], ["C", 0.1667, 0.8333, 0.1771], ["C", 0.0, 0.0, 0.1771], ["C", 0.1667, 0.3333, 0.1771], ["C", 0.3333, 0.6667, 0.1771], ["C", 0.3333, 0.1667, 0.1771], ["C", 0.5, 0.5, 0.1771], ["C", 0.6667, 0.8333, 0.1771], ["C", 0.5, 1.0, 0.1771], ["C", 0.6667, 0.3333, 0.1771], ["C", 0.8333, 0.6667, 0.1771], ["C", 0.8333, 0.1667, 0.1771], ["Si", 1.0, 0.5, 0.2182], ["Si", 0.1667, 0.8333, 0.2182], ["Si", 0.0, 0.0, 0.2182], ["Si", 0.1667, 0.3333, 0.2182], ["Si", 0.3333, 0.6667, 0.2182], ["Si", 0.3333, 0.1667, 0.2182], ["Si", 0.5, 0.5, 0.2182], ["Si", 0.6667, 0.8333, 0.2182], ["Si", 0.5, 1.0, 0.2182], ["Si", 0.6667, 0.3333, 0.2182], ["Si", 0.8333, 0.6667, 0.2182], ["Si", 0.8333, 0.1667, 0.2182], ["C", 0.1667, 0.6667, 0.2318], ["C", 0.3333, 0.0, 0.2318], ["C", 0.1667, 0.1667, 0.2318], ["C", 0.3333, 0.5, 0.2318], ["C", 0.5, 0.8333, 0.2318], ["C", 0.5, 0.3333, 0.2318], ["C", 0.6667, 0.6667, 0.2318], ["C", 0.8333, 0.0, 0.2318], ["C", 0.6667, 0.1667, 0.2318], ["C", 0.8333, 0.5, 0.2318], ["C", 0.0, 0.8333, 0.2318], ["C", 0.0, 0.3333, 0.2318], ["H", 0.1667, 0.6667, 0.255], ["H", 0.3333, 0.0, 0.255], ["H", 0.1667, 0.1667, 0.255], ["H", 0.3333, 0.5, 0.255], ["H", 0.5, 0.8333, 0.255], ["H", 0.5, 0.3333, 0.255], ["H", 0.6667, 0.6667, 0.255], ["H", 0.8333, 0.0, 0.255], ["H", 0.6667, 0.1667, 0.255], ["H", 0.8333, 0.5, 0.255], ["H", 0.0, 0.8333, 0.255], ["H", 0.0, 0.3333, 0.255], ["Si", 0.9194, 0.3135, 0.7067], ["O", 0.9306, 0.4326, 0.7306], ["Si", 0.1541, 0.9878, 0.9512], ["N", 0.7579, 0.4514, 0.7796], ["O", 0.9682, 0.8716, 0.676], ["Si", 0.4778, 0.8557, 0.6509], ["N", 0.5417, 0.8958, 0.7463], ["Si", 0.0986, 0.3302, 0.8921], ["N", 0.7175, 0.4644, 0.7134], ["O", 0.496, 0.9657, 0.9641], ["O", 0.8052, 0.4728, 0.926], ["Si", 0.9297, 0.8168, 0.7432], ["N", 0.3414, 0.8358, 0.7938], ["O", 0.0041, 0.0025, 0.9625], ["N", 0.0703, 0.1313, 0.7868], ["Si", 0.3747, 0.759, 0.7606], ["O", 0.352, 0.3855, 0.804], ["N", 0.3362, 0.7126, 0.6321], ["N", 0.5276, 0.4791, 0.6319], ["O", 0.8679, 0.3405, 0.8181], ["N", 0.0473, 0.6799, 0.9157], ["N", 0.4826, 0.2353, 0.68], ["Si", 0.2519, 0.2259, 0.7884], ["O", 0.1276, 0.5866, 0.8246], ["Si", 0.4973, 0.8189, 0.9533], ["N", 0.6181, 0.3283, 0.8353], ["N", 0.6633, 0.2373, 0.7372], ["N", 0.3631, 0.9177, 0.6606], ["Si", 0.3524, 0.457, 0.739], ["N", 0.1463, 0.1659, 0.6798], ["Si", 0.635, 0.2839, 0.7023], ["Si", 0.4667, 0.8567, 0.7113], ["Si", 0.9406, 0.5034, 0.9054], ["O", 0.6366, 0.806, 0.8674], ["O", 0.033, 0.0254, 0.6277], ["O", 0.2851, 0.4495, 0.7067], ["Si", 0.6394, 0.8862, 0.8972], ["O", 0.4635, 0.4997, 0.9655], ["N", 0.0423, 0.3684, 0.6784], ["Si", 0.4039, 0.3966, 0.887], ["O", 0.3487, 0.6843, 0.9664], ["N", 0.269, 0.4033, 0.9062], ["O", 0.463, 0.5417, 0.8677], ["O", 0.0236, 0.7394, 0.7331], ["Si", 0.7166, 0.2067, 0.6478], ["Si", 0.4436, 0.5548, 0.7953], ["O", 0.8578, 0.6431, 0.8234], ["N", 0.3258, 0.1881, 0.6303], ["O", 0.6359, 0.7786, 0.6306], ["O", 0.6438, 0.8291, 0.9668], ["O", 0.8618, 0.676, 0.9647], ["O", 0.6382, 0.6253, 0.6794], ["N", 0.1161, 0.8022, 0.6279], ["O", 0.035, 0.4975, 0.6273], ["N", 0.3692, 0.7748, 0.8582], ["Si", 0.9561, 0.0104, 0.9226], ["O", 0.508, 0.7859, 0.9198], ["O", 0.6204, 0.3121, 0.9614], ["N", 0.0828, 0.6945, 0.6764], ["N", 0.0166, 0.9928, 0.732], ["Si", 0.4232, 0.9406, 0.8735], ["N", 0.4776, 0.3853, 0.9202], ["O", 0.5959, 0.1404, 0.7953], ["Si", 0.1372, 0.3052, 0.6975], ["O", 0.7899, 0.9152, 0.9129], ["Si", 0.7798, 0.4155, 0.7444], ["Si", 0.8847, 0.6422, 0.8571], ["Si", 0.3429, 0.4045, 0.94], ["O", 0.2937, 0.1331, 0.9639], ["O", 0.0175, 0.4066, 0.9158], ["Si", 0.0845, 0.0019, 0.6981], ["O", 0.0152, 0.5398, 0.9664], ["Si", 0.1538, 0.7764, 0.7106], ["N", 0.3666, 0.5896, 0.7645], ["N", 0.07, 0.3476, 0.8587], ["N", 0.6333, 0.2888, 0.6303], ["N", 0.1771, 0.3464, 0.961], ["O", 0.5221, 0.5241, 0.7318], ["N", 0.8572, 0.2146, 0.63], ["N", 0.9097, 0.4909, 0.8671], ["O", 0.6151, 0.5991, 0.7943], ["N", 0.0835, 0.9577, 0.9169], ["O", 0.021, 0.7956, 0.8671], ["Si", 0.3814, 0.044, 0.6857], ["N", 0.8283, 0.6784, 0.6336], ["Si", 0.6637, 0.5883, 0.7123], ["Si", 0.4321, 0.2025, 0.8395], ["N", 0.269, 0.2812, 0.7504], ["Si", 0.1166, 0.8396, 0.897], ["Si", 0.0064, 0.2794, 0.9438], ["O", 0.5838, 0.9987, 0.8883], ["Si", 0.4925, 0.3069, 0.6456], ["N", 0.0079, 0.2348, 0.7245], ["Si", 0.5425, 0.0628, 0.7425], ["Si", 0.7099, 0.3099, 0.8064], ["Si", 0.0241, 0.3532, 0.6429], ["Si", 0.6947, 0.3875, 0.8689], ["N", 0.425, 0.6565, 0.8202], ["O", 0.7288, 0.5617, 0.8734], ["N", 0.6188, 0.2711, 0.8949], ["N", 0.2195, 0.9631, 0.702], ["Si", 0.3005, 0.7148, 0.8231], ["N", 0.0099, 0.1798, 0.9146], ["O", 0.7797, 0.7414, 0.7253], ["Si", 0.0046, 0.4334, 0.8406], ["N", 0.2893, 0.7485, 0.7247], ["O", 0.2913, 0.9208, 0.895], ["Si", 0.9867, 0.7597, 0.6547], ["Si", 0.4076, 0.0315, 0.7928], ["Si", 0.0731, 0.1569, 0.7511], ["Si", 0.6229, 0.3534, 0.9262], ["O", 0.3964, 0.0431, 0.7579], ["O", 0.4262, 0.0491, 0.8485], ["Si", 0.6592, 0.644, 0.6455], ["O", 0.5273, 0.8164, 0.6815], ["N", 0.1492, 0.8383, 0.9646], ["Si", 0.4763, 0.6888, 0.8551], ["N", 0.8578, 0.1944, 0.9623], ["N", 0.5032, 0.0299, 0.7063], ["N", 0.7592, 0.2544, 0.6829], ["O", 0.3661, 0.2647, 0.8638], ["O", 0.5857, 0.0077, 0.63], ["Si", 0.7729, 0.6132, 0.7928], ["Si", 0.0062, 0.6748, 0.9516], ["Si", 0.1648, 0.1722, 0.6431], ["N", 0.3419, 0.1395, 0.8067], ["O", 0.883, 0.7605, 0.7758], ["N", 0.1518, 0.3161, 0.6293], ["Si", 0.2154, 0.7592, 0.6499]]}, "definitions": "The barrier for holes is the channel's valence edge less the insulator's, and that for electrons is the insulator's conduction edge less the channel's. By our own rule, the glass's valence edge passes over one filled level for every 20 anions, which in oxides usually puts it 0.2 to 0.7 eV under the highest, and with nitrogen can put it further. Its conduction edge passes over up to as many empty levels that are spread over fewer than ten atoms.", "run_times": ["r²SCAN and HSE06 on the channel's crystal (8 atoms): 8 s on 16 vCPUs (Intel Xeon).", "melt, quench and vibrations of the glass with PET-MAD, 6 runs (125 atoms): 1,807 to 3,124 s each on 4 vCPUs (AMD EPYC).", "r²SCAN relaxation of the glass in the DFT code, 5 runs (125 atoms): 89 to 434 s each on 16 vCPUs (AMD EPYC).", "levels of the glass in the DFT code, once with HSE06 and twice with dielectric-dependent PBE0, 5 runs (125 atoms): 281 to 481 s each on 16 vCPUs (AMD EPYC, Intel Xeon).", "r²SCAN relaxation of the glass in the DFT code, with no result: 279 s on 16 vCPUs (AMD EPYC).", "melt and quench of the insulator on the channel with PET-MAD, 10 runs (297 atoms): 744 to 2,793 s each on 16 vCPUs (AMD EPYC, Intel Xeon).", "r²SCAN relaxation of the stack in the DFT code, 10 runs (393 atoms): 163 to 406 s each on 16 vCPUs (AMD EPYC, Intel Xeon)."]}